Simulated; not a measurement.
{"film": "amorphous InGaZnO₄ (cooled at 3 K/ps)", "defect": "one added H", "method": "Plane-wave PAW DFT in VASP 6.6.1, with the potentials In_d, Ga_d_GW, Zn, O and H, at 450 eV, in a periodic amorphous cell of about 72 metal atoms, made self-consistent at the one k-point (¼, ¼, ¼). Each run begins with a rough one in PBEsol, which in a charged cell gives a BRMIX warning, as it starts from neutral atoms. Every run is a single point at a structure that r²SCAN relaxed in our DFT code, in a cell that a learned potential had quenched. A defect's structure is a minimum from a search about one site. It needn't be the lowest there, nor its charge the stable one. The cell has one defect for about 100 O, and a uniform background cancels any charge. Its O are matched to the perfect film's by the least movement, which also names any vacant site, and a distance from the defect is from the nearest of that site and its H. r²SCAN and LAK are meta-GGAs, and HSE06 is a screened hybrid. A quadrupole coupling, as NMR sees it, is C_Q = eQV_zz/h, where V_zz is the largest principal value in size of the electric field gradient at the nucleus, with the atoms at rest and no spin. η is that tensor's asymmetry, from 0 to 1, and near 1 the sign of C_Q means little. Q is 2.85783 for ²H, −25.58 for ¹⁷O, 772 for ¹¹⁵In, 107 for ⁷¹Ga and 122 for ⁶⁷Zn, in mb (Pyykkö, Mol. Phys. 116, 1328, 2018), the last good to 8%. The cores are frozen, so their polarisation is left out. The atoms described are any H, any hydroxyl's O, the nearest metal to any H on metal and, where electrons are trapped, the nearby metal or pair of metals whose spheres gain most s electrons in r²SCAN. Beside an H, those must also match the metals that hold the electrons in our DFT code. If that leaves no O or no metal, the most changed one is added, which is that within 4 Å whose 1s level the defect moves most, up or down. In, Ga and Zn count as bonded to O within 2.65, 2.35 and 2.5 Å, and to H within 2.45, 2.2 and 2.25, and H to O within 1.3.", "film's_making": "The film is modelled by 8 cubic, periodic and stoichiometric cells of 168 atoms, with no surface and no hydrogen of their own. A learned potential cooled each from a melt, at 3 K/ps from 1,900 to 700 K, at no pressure. r²SCAN relaxed the cells to zero pressure, though a cube keeps a shear stress of about 1 GPa, and aged them: it put a vacancy (neutral, and +2) or a proton at each O, or a hydride beside each metal atom, relaxed, undid that and relaxed again, and kept any form that was over 0.04 eV lower with no O–O or metal–metal bond. A wider search can still find lower ones. A sputtered or ALD film isn't made so, and its structure may differ.", "known_errors": "Against PySCF's r²SCAN with all electrons in 11 small molecules, the gradients at In, Ga and Zn were on average 10 to 12% too small with the usual potentials, and 2 to 4% with semicore ones, which free the next s and p shells. With either they were about 4% too small at O, and 3% too large at H. In four cells of amorphous InGaZnO₄, semicore potentials raised In's by 10%, Ga's by 9% and Zn's by 4%. No value here is corrected for that. In five defects' cells with the usual potentials, a cutoff of 600 eV or four k-points moved an element's in r²SCAN by under 1% on average. No larger cell was tried, and no second code has repeated a film.", "lab_check": "Against seven measured couplings of Zn, Ga and O in crystalline oxides and hydroxides, r²SCAN's median miss was 20%, which misses our bar of 15%, LAK's 20% and HSE06's 18%. r²SCAN's were 20 to 26% too small at three Ga, 43% at the one Zn, and up to 17% too large at three O. With semicore potentials, which we tried afterwards, its median miss was 18%. We found none at In or H, or in a film.", "series": "Quadrupole couplings: added H atoms in amorphous InGaZnO₄ (cooled at 3 K/ps)", "cell": {"name": "cell 4, site 151", "atoms_with_no_defect": "In24 Ga24 Zn24 O96", "side_Å": 12.76, "film's_density_g/cm³": 5.88}, "charge": "−1", "hydrogen_is": "H on metal", "atoms_within_4_Å_of_the_defect_or_described_below,_by_their_numbers_in_this_cell,_xyz_in_Å": "H 168: 0.00 0.00 0.00; Zn 60: -0.34 1.24 1.20; In 22: -1.06 -1.60 0.47; Zn 58: 1.94 -0.30 0.81; O 142: 1.12 -2.08 0.88; O 129: -0.67 -0.42 2.43; O 160: -1.87 -0.82 -1.58; O 151: -0.51 2.56 -0.32; O 118: 1.73 1.58 1.45; O 103: 0.85 0.89 -2.57; Ga 45: 0.65 2.47 -1.72; O 77: 3.13 -0.28 -0.69; O 117: -3.18 1.00 0.41; Ga 27: -2.98 0.73 -1.45; In 6: -0.52 -0.68 -3.31; O 110: 0.93 -2.16 -2.66; Zn 59: 2.59 -1.85 -1.64; In 2: 0.75 -1.98 2.99; O 76: -1.54 2.16 2.57; O 159: -1.03 -3.49 -0.64; O 91: -3.03 -1.88 1.23; O 119: 2.41 -0.52 2.93", "about_this_form": ["This form came from a search for H on metal, which usually isn't the lowest at this charge: in r²SCAN a hydroxyl beside a metal–metal bond is often lower.", "The film doesn't go back once this defect is undone, so its changes include a lasting rearrangement."], "nuclei": [{"nucleus": "²H of atom 168", "is": "an H on metal", "neighbours_(and_how_many_O_each_metal_has)": "Zn at 1.76 Å (4 O), In at 1.98 Å (6 O), Zn at 2.12 Å (4 O); nearest O at 2.52 and 2.56 Å", "C_Q_MHz": {"r²SCAN": 0.027, "LAK": 0.029, "HSE06": 0.029}, "η": {"r²SCAN": 0.67, "LAK": 0.66, "HSE06": 0.7}}, {"nucleus": "¹⁷O of atom 129", "is": "the most changed O within 4 Å", "neighbours_(and_how_many_O_each_metal_has)": "Zn at 2.10 Å (4 O), In at 2.15 Å (6 O), In at 2.18 Å (6 O), In at 2.32 Å (6 O)", "from_the_defect_Å": 2.55, "in_the_perfect_film": "Zn at 1.97 Å (4 O), In at 2.23 Å (6 O), In at 2.26 Å (6 O), In at 2.27 Å (6 O)", "moved_from_there_Å": 0.24, "in_the_perfect_film_in_r²SCAN": {"C_Q_MHz": -2.29, "η": 0.97}, "C_Q_MHz": {"r²SCAN": 2.01, "LAK": 1.89, "HSE06": 2.19}, "η": {"r²SCAN": 0.7, "LAK": 0.65, "HSE06": 0.75}}, {"nucleus": "⁶⁷Zn of atom 60", "is": "the nearest metal to an H on metal", "neighbours": "O at 2.02, 2.04, 2.10 and 2.11 Å; H at 1.76 Å; nearest metal Zn at 2.77 Å", "from_the_defect_Å": 1.76, "in_the_perfect_film": "O at 1.97, 1.97, 2.02 and 2.02 Å; nearest metal Ga at 2.92 Å", "moved_from_there_Å": 0.2, "in_the_perfect_film_in_r²SCAN": {"C_Q_MHz": 24.7, "η": 0.6}, "C_Q_MHz": {"r²SCAN": 20.9, "LAK": 21.6, "HSE06": 21.3}, "η": {"r²SCAN": 0.21, "LAK": 0.18, "HSE06": 0.19}}], "other_atoms_within_4_Å": {"columns": "the atom (and its neighbours), its distance from the defect in Å, C_Q in MHz in the perfect film in r²SCAN, the same here in r²SCAN, LAK and HSE06, and η here in r²SCAN", "rows": ["In 22 (6 O and 1 H, was 6 O) 1.98 95 -141 -141 -149 0.94", "Zn 58 (4 O and 1 H, was 4 O) 2.12 35.7 31.8 32.3 31.9 0.27", "O 142 (In3Zn) 2.52 -1.57 -0.95 -0.89 -1.05 0.64", "O 160 (In3Ga, was In2Ga) 2.59 5.52 3.81 3.60 3.98 0.76", "O 151 (Ga2Zn) 2.63 5.47 5.28 4.97 5.43 0.62", "O 118 (GaZn3) 2.75 -2.18 2.71 2.58 2.80 0.55", "O 103 (InGaZn) 2.85 -4.20 -4.00 -3.80 -4.19 0.70", "Ga 45 (4 O) 3.08 -15.0 -17.5 -17.6 -18.4 0.77", "O 77 (InZn3) 3.22 -1.04 -0.97 -0.94 -0.99 0.78", "O 117 (Ga2Zn) 3.36 5.08 4.71 4.42 4.87 0.67", "Ga 27 (4 O) 3.39 -15.9 -16.0 -16.1 -16.8 0.89", "In 6 (6 O) 3.42 110 102 100 108 0.86", "O 110 (In2Zn2) 3.55 -1.45 -1.54 -1.47 -1.67 0.19", "Zn 59 (4 O) 3.58 -22.9 -22.2 -22.6 -23.2 0.17", "In 2 (6 O) 3.66 -226 -229 -228 -241 0.56", "O 76 (InGaZn2) 3.69 -2.62 -2.29 -2.21 -2.37 0.80", "O 159 (In3Zn) 3.69 -2.22 2.51 2.34 2.67 0.72", "O 91 (In2Ga) 3.77 5.08 5.36 5.04 5.58 0.15", "O 119 (In2GaZn) 3.83 -2.50 -2.80 -2.65 -2.92 0.92"]}, "run_times": ["r²SCAN ground state, with core levels and field gradients, in VASP, 2 runs (168 to 169 atoms): 674 to 926 s each on 16 vCPUs (AMD EPYC, Intel Xeon).", "LAK ground state, with core levels and field gradients, in VASP (169 atoms): 1,145 s on 16 vCPUs (AMD EPYC).", "HSE06 ground state, with core levels and field gradients, in VASP (169 atoms): 2,043 s on 16 vCPUs (Intel Xeon)."]}